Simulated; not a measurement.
{"material": "amorphous SiO₂/largely crystalline HfO₂ with an oxide layer of 75% Ti and 25% Ga", "family": "dipole layers between amorphous silica and largely crystalline hafnia", "design": {"dopant": "Ga", "codopant": "Ti", "share": 75}, "added_cations_1e14_per_cm2": {"Ga": 1.81, "Ti": 5.44}, "method": "Learned potentials made this structure. NEP89 quenched the two films, and PET-MAD relaxed them, and then, with every mass set to 25 u, melted the middle of the stack at 5000 K, held it at 3200 K for 4.5 ps, cooled it to 1400 K in 9 ps and then to 100 K, and relaxed it. r²SCAN at 500 eV (PAW, Γ point, dipole correction) then relaxed it for up to 12 steps, towards 0.12 eV/Å. Atoms tagged 0 stayed where the potentials put them, and those tagged 2 moved as one body. The undoped stacks' and crystalline oxides' values were calculated beforehand in the DFT code, with the same PAW files. A threshold shift is the vacuum step of a blank, which is the same stack with a layer of HfO₂, less this stack's.", "check_against_measurements": "This method missed its check: for six elements, differences between mean shifts were 0.32 V off, where 0.25 was allowed and predicting no change gives 0.44. That supports a large change's direction, and not its size. The other quantities are unchecked. No measured shift was compared for Ga. Measured with Ti alone, in other stacks: about +0.25 V for 1 nm of its oxide (Maeng et al., Applied Physics Letters 96, 082905, 2010).", "limits": "There is no silicon channel, gate metal or fixed charge, and the layer was put at the interface by hand. The potentials have no explicit long-range electrostatics. PET-MAD's energies favour large dipoles more than r²SCAN's do, so it probably exaggerates differences between layers. The slab's free faces can set its gap. The melt's height is fixed by an assumed volume for each oxide, which the added thickness mostly repeats.", "note": "This is one small glass. Its step scatters from glass to glass by 0.6 to 1.2 V, depending on the layer, so only the mean of many is a prediction. A state's shares are as the DFT code divides it among the atoms, and another division would give other shares.", "zero_of_the_shifts": "The blank only adds HfO₂ to HfO₂, which should shift nothing, yet its vacuum step lies 0.26 ± 0.05 V from that of the stack with no layer, for an unknown cause. So the zero of these shifts is unsure by about that much, and those from the blank were mostly more negative than the measured ones.", "threshold_shift_of_all_cells_V": {"mean": 0.003, "standard_error": 0.065, "cells": 126, "mean_from_the_stack_with_no_layer": 0.259}, "r2SCAN": {"vacuum_step_hafnia_less_silica_eV": -1.395, "slab_gap_eV": 3.459, "highest_filled_state_shares": {"O": 0.95, "Si": 0.01, "Hf": 0.03, "Ti": 0.01, "Ga": 0.0}, "lowest_empty_state_shares": {"O": 0.19, "Si": 0.0, "Hf": 0.02, "Ti": 0.78, "Ga": 0.0}, "threshold_shift_V": -0.125, "largest_force_left_eV_per_angstrom": 0.094, "dopants": {"Ga": {"effective_coordination_number": 3.9, "oxygen_bond_angstrom": 1.845, "share_of_its_oxygens_on_Si": 0.12, "share_of_its_oxygens_on_Hf": 0.75}, "Ti": {"effective_coordination_number": 4.11, "oxygen_bond_angstrom": 1.852, "share_of_its_oxygens_on_Si": 0.29, "share_of_its_oxygens_on_Hf": 0.48}}, "Si_O_Si_bridges": 44, "oxygens_on_one_Si": 8, "O_O_bonds": 0}, "structure_from_the_learned_potentials": {"cell_angstrom": [10.5, 10.5, 29.0], "elements": "O Si O Si O O O Si O O Si Si O O Si Si O Si O Si O O O O O O Si O O Si Si O Si O O O O O O O O O Si O Si Si Si Si O O O O O O O O Si Si O O O O Si Si O O Si O O O O Si O O Hf O Hf O O O O O O O Hf Hf O Hf O O O O O O O O O O O Hf O Hf O O O Hf Hf O Hf O Hf O O O O Hf O O O O O Hf Hf Hf O Hf O Hf O O O O O Hf Hf O Hf Hf Hf O Hf O Hf O Ti O O O O Ti O O O O Ti Ti Ga O O O Ti O O Ti O O Ga", "tags": "10011010111001110001011000111001110010000001100101111000100010110011111012112111111111122212211122222221211122212221212122211111222121122221112211111111111111111111111", "positions_angstrom": [[6.476, 1.613, 12.285], [8.084, 5.656, 6.639], [2.458, 1.23, 7.836], [0.847, 1.348, 11.834], [4.202, 6.2, 9.96], [4.621, 7.228, 5.544], [2.504, 3.249, 9.838], [8.967, 0.831, 7.224], [1.801, 6.948, 16.121], [4.249, 7.369, 12.261], [2.826, 3.498, 11.396], [7.81, 8.662, 6.841], [7.625, 8.585, 8.474], [6.109, 8.37, 10.735], [3.304, 6.481, 11.28], [6.738, 9.343, 9.623], [8.011, 5.58, 8.268], [2.859, 3.557, 5.806], [8.404, 7.239, 6.312], [5.653, 8.2, 12.298], [5.014, 1.647, 7.282], [9.732, 7.526, 14.619], [8.884, 4.358, 12.839], [6.356, 9.006, 6.209], [0.539, 3.223, 8.004], [4.599, 8.04, 8.008], [5.849, 2.709, 11.252], [9.249, 4.19, 10.151], [6.835, 7.551, 13.212], [5.016, 5.669, 5.958], [3.93, 6.607, 8.434], [7.593, 10.484, 10.483], [1.26, 7.387, 9.284], [2.854, 5.046, 11.883], [9.648, 1.973, 6.275], [4.716, 5.544, 7.536], [1.124, 0.907, 10.287], [10.43, 6.488, 8.992], [6.643, 5.344, 5.874], [5.637, 10.237, 8.797], [2.336, 6.854, 8.192], [2.965, 3.714, 7.418], [6.07, 1.26, 8.429], [6.747, 4.047, 11.343], [3.28, 7.484, 15.55], [10.417, 3.417, 6.485], [4.815, 8.59, 6.478], [8.77, 0.058, 11.608], [9.85, 0.458, 8.518], [9.856, 9.569, 10.916], [8.031, 10.123, 13.067], [1.61, 2.736, 12.177], [1.93, 7.214, 10.771], [3.967, 4.629, 5.211], [7.546, 1.38, 7.782], [0.984, 8.976, 9.083], [6.46, 0.403, 13.344], [3.644, 0.997, 6.693], [3.87, 9.921, 6.263], [9.304, 4.615, 6.254], [4.31, 2.92, 11.713], [1.226, 3.705, 5.503], [9.084, 5.699, 9.473], [8.255, 4.652, 11.409], [8.76, 9.914, 6.436], [3.258, 1.998, 5.447], [0.208, 10.226, 9.652], [4.338, 8.302, 16.462], [5.902, 2.21, 9.72], [8.312, 6.23, 10.846], [9.679, 1.375, 11.973], [2.073, 2.758, 8.37], [6.249, 5.023, 17.365], [3.136, 9.085, 21.967], [8.424, 4.148, 17.622], [8.408, 7.632, 20.156], [1.384, 7.971, 22.252], [1.297, 5.249, 19.887], [1.387, 10.422, 20.078], [3.314, 2.292, 18.094], [3.056, 10.175, 18.099], [10.451, 5.257, 17.75], [5.005, 2.485, 20.028], [8.639, 0.431, 16.668], [3.171, 0.988, 19.672], [3.158, 6.212, 19.7], [8.427, 10.412, 19.402], [10.135, 0.058, 23.355], [8.383, 4.156, 23.781], [4.882, 4.155, 23.789], [2.966, 7.726, 18.488], [8.386, 1.35, 23.73], [1.386, 9.41, 23.779], [4.904, 7.695, 20.094], [10.032, 8.034, 18.004], [3.125, 4.815, 18.156], [10.134, 9.086, 21.966], [8.383, 9.408, 23.781], [4.884, 6.598, 23.732], [3.136, 5.305, 23.357], [10.131, 1.308, 21.77], [3.136, 0.055, 23.358], [1.381, 6.6, 23.724], [8.317, 2.323, 20.2], [1.38, 1.351, 23.728], [10.058, 1.234, 19.677], [10.092, 6.493, 19.57], [4.18, 6.184, 15.066], [6.634, 0.056, 23.357], [3.137, 3.836, 21.966], [8.383, 2.72, 22.255], [8.29, 5.227, 19.308], [6.63, 3.837, 21.968], [3.136, 1.309, 21.775], [4.885, 9.407, 23.784], [1.348, 3.788, 18.393], [6.629, 6.559, 21.775], [5.431, 9.721, 12.926], [6.632, 9.087, 21.965], [1.387, 2.488, 20.003], [10.134, 6.558, 21.771], [8.383, 7.971, 22.255], [6.633, 5.305, 23.359], [1.382, 9.089, 18.587], [5.036, 5.191, 19.75], [8.224, 9.125, 17.795], [8.594, 5.55, 16.149], [4.749, 8.928, 18.311], [1.387, 4.158, 23.781], [3.136, 6.559, 21.774], [4.888, 1.35, 23.734], [6.792, 2.501, 17.872], [8.386, 6.597, 23.725], [4.889, 3.714, 18.347], [6.666, 6.509, 19.668], [10.135, 3.834, 21.966], [4.884, 7.969, 22.256], [1.386, 2.72, 22.254], [10.135, 5.306, 23.354], [7.645, 8.706, 15.822], [6.674, 1.116, 19.623], [4.92, 10.436, 19.875], [4.883, 2.719, 22.258], [6.633, 1.311, 21.774], [0.057, 6.298, 15.895], [4.521, 3.462, 16.14], [0.285, 0.314, 17.916], [6.788, 4.509, 14.578], [2.737, 8.579, 14.446], [8.204, 8.332, 14.245], [1.511, 0.189, 12.73], [6.656, 7.889, 18.208], [1.31, 2.759, 16.5], [0.566, 0.317, 15.29], [2.096, 10.279, 14.388], [5.456, 4.977, 15.618], [6.96, 1.149, 16.488], [0.115, 4.959, 14.81], [3.276, 0.951, 15.022], [9.903, 2.733, 18.217], [8.755, 4.357, 14.665], [1.136, 7.775, 20.141], [6.357, 0.958, 14.818], [10.287, 1.414, 16.477], [8.892, 2.903, 15.798], [6.309, 10.421, 17.777], [3.068, 2.282, 16.189]]}, "structure_after_r2SCAN": {"cell_angstrom": [10.5, 10.5, 29.0], "elements": "O Si O Si O O O Si O O Si Si O O Si Si O Si O Si O O O O O O Si O O Si Si O Si O O O O O O O O O Si O Si Si Si Si O O O O O O O O Si Si O O O O Si Si O O Si O O O O Si O O Hf O Hf O O O O O O O Hf Hf O Hf O O O O O O O O O O O Hf O Hf O O O Hf Hf O Hf O Hf O O O O Hf O O O O O Hf Hf Hf O Hf O Hf O O O O O Hf Hf O Hf Hf Hf O Hf O Hf O Ti O O O O Ti O O O O Ti Ti Ga O O O Ti O O Ti O O Ga", "tags": "10011010111001110001011000111001110010000001100101111000100010110011111012112111111111122212211122222221211122212221212122211111222121122221112211111111111111111111111", "positions_angstrom": [[6.452, 1.648, 12.257], [8.084, 5.656, 6.639], [2.458, 1.23, 7.836], [0.763, 1.355, 11.836], [4.163, 6.177, 9.96], [4.621, 7.228, 5.544], [2.476, 3.243, 9.84], [8.967, 0.831, 7.224], [1.443, 6.816, 16.139], [4.166, 7.373, 12.248], [2.777, 3.48, 11.402], [7.81, 8.662, 6.841], [7.625, 8.585, 8.474], [6.057, 8.321, 10.678], [3.25, 6.459, 11.271], [6.715, 9.324, 9.611], [8.011, 5.58, 8.268], [2.859, 3.557, 5.806], [8.404, 7.239, 6.312], [5.566, 8.196, 12.229], [5.014, 1.647, 7.282], [9.485, 7.434, 14.627], [8.677, 4.368, 12.841], [6.356, 9.006, 6.209], [0.539, 3.223, 8.004], [4.599, 8.04, 8.008], [5.792, 2.73, 11.227], [9.196, 4.2, 10.167], [6.718, 7.532, 13.162], [5.016, 5.669, 5.958], [3.93, 6.607, 8.434], [7.543, 10.463, 10.483], [1.255, 7.387, 9.277], [2.806, 5.027, 11.882], [9.648, 1.973, 6.275], [4.716, 5.544, 7.536], [1.096, 0.895, 10.307], [10.43, 6.488, 8.992], [6.643, 5.344, 5.874], [5.637, 10.237, 8.797], [2.336, 6.854, 8.192], [2.965, 3.714, 7.418], [6.07, 1.26, 8.429], [6.64, 4.1, 11.265], [2.896, 7.352, 15.526], [10.417, 3.417, 6.485], [4.815, 8.59, 6.478], [8.71, 0.063, 11.606], [9.85, 0.458, 8.518], [9.811, 9.579, 10.921], [7.934, 10.136, 13.059], [1.562, 2.72, 12.182], [1.887, 7.197, 10.767], [3.967, 4.629, 5.211], [7.546, 1.38, 7.782], [0.984, 8.976, 9.083], [6.351, 0.406, 13.273], [3.644, 0.997, 6.693], [3.87, 9.921, 6.263], [9.304, 4.615, 6.254], [4.255, 2.889, 11.71], [1.226, 3.705, 5.503], [9.076, 5.709, 9.479], [8.154, 4.685, 11.377], [8.76, 9.914, 6.436], [3.258, 1.998, 5.447], [0.185, 10.215, 9.66], [3.928, 8.185, 16.448], [5.867, 2.208, 9.709], [8.278, 6.26, 10.826], [9.595, 1.401, 11.946], [2.073, 2.758, 8.37], [5.845, 4.885, 17.29], [2.677, 8.962, 21.945], [7.991, 4.04, 17.583], [7.965, 7.529, 20.132], [0.924, 7.848, 22.23], [0.845, 5.124, 19.875], [0.939, 10.298, 20.076], [2.899, 2.175, 18.075], [2.606, 10.062, 18.085], [10.009, 5.139, 17.744], [4.559, 2.388, 20.005], [8.218, 0.359, 16.696], [2.719, 0.871, 19.652], [2.712, 6.095, 19.679], [7.974, 10.305, 19.387], [9.675, -0.065, 23.333], [7.924, 4.032, 23.759], [4.423, 4.032, 23.767], [2.533, 7.618, 18.488], [7.926, 1.227, 23.708], [0.927, 9.286, 23.757], [4.469, 7.587, 20.075], [9.601, 7.915, 17.991], [2.676, 4.69, 18.151], [9.674, 8.962, 21.944], [7.923, 9.284, 23.759], [4.424, 6.475, 23.71], [2.676, 5.182, 23.335], [9.672, 1.185, 21.749], [2.677, -0.068, 23.336], [0.922, 6.476, 23.702], [7.862, 2.217, 20.175], [0.921, 1.228, 23.706], [9.6, 1.121, 19.656], [9.646, 6.377, 19.555], [3.805, 6.068, 15.028], [6.175, -0.067, 23.336], [2.677, 3.712, 21.944], [7.923, 2.597, 22.233], [7.84, 5.136, 19.255], [6.171, 3.713, 21.946], [2.676, 1.186, 21.753], [4.425, 9.283, 23.763], [0.898, 3.677, 18.384], [6.169, 6.436, 21.754], [5.345, 9.732, 12.793], [6.172, 8.964, 21.943], [0.944, 2.366, 19.978], [9.674, 6.435, 21.749], [7.923, 7.848, 22.233], [6.173, 5.181, 23.337], [0.94, 8.977, 18.585], [4.61, 5.097, 19.688], [7.8, 9.007, 17.787], [8.191, 5.467, 16.098], [4.311, 8.818, 18.293], [0.927, 4.034, 23.759], [2.676, 6.436, 21.752], [4.428, 1.226, 23.712], [6.359, 2.386, 17.85], [7.926, 6.474, 23.703], [4.454, 3.608, 18.316], [6.229, 6.416, 19.653], [9.676, 3.71, 21.944], [4.425, 7.845, 22.234], [0.926, 2.597, 22.232], [9.676, 5.182, 23.332], [7.357, 8.632, 15.795], [6.225, 1.008, 19.605], [4.476, 10.33, 19.85], [4.424, 2.595, 22.236], [6.173, 1.187, 21.752], [-0.301, 6.166, 15.915], [4.096, 3.339, 16.11], [-0.145, 0.202, 17.909], [6.416, 4.383, 14.519], [2.343, 8.432, 14.415], [8.017, 8.313, 14.239], [1.322, 0.171, 12.763], [6.227, 7.786, 18.181], [0.884, 2.623, 16.487], [0.164, 0.178, 15.276], [1.736, 10.152, 14.434], [5.064, 4.829, 15.562], [6.531, 1.036, 16.474], [-0.223, 4.811, 14.872], [2.927, 0.776, 15.117], [9.46, 2.618, 18.198], [8.378, 4.275, 14.647], [0.691, 7.647, 20.123], [6.106, 0.911, 14.745], [9.868, 1.301, 16.461], [8.503, 2.818, 15.773], [5.866, 10.309, 17.736], [2.642, 2.168, 16.189]]}, "run_times": ["melt and quench of 2 cells with the learned potential PET-MAD, 64 runs (167 atoms): 2,525 to 5,817 s each on 4 vCPUs (AMD EPYC, Intel Xeon).", "r²SCAN relaxation, 128 runs (167 atoms): 104 to 1,191 s each on 16 vCPUs (AMD EPYC, Intel Xeon).", "HSE06 single point, 4 runs (167 atoms): 773 to 1,158 s each on 16 vCPUs (Intel Xeon)."]}